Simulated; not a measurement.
{"property": "migration barrier, by several methods", "host": "SrTiO3", "host_structure": "tetragonal", "defect": "interstitial Ga", "charge": 3, "unpaired_electrons": 0, "definition": "The highest point of the lowest path that was found on which the guest can travel without end in at least one direction, counted from the defect's lowest form (a form is a relaxed local minimum), at a fixed charge and spin. As for diffusion in equilibrium, the path needn't pass through that form, though a guest that starts there has to get out of it first. The guest may take a host atom's site while that atom stays beside it (within 3.3 Å for the lowest form, unless the path has a lower one, and about 4.7 Å on the way, or 0.3 Å more in the larger cell). It leaves out the energy to form the defect, and any trapping at others. That path is r²SCAN's, for travel in all three dimensions, to within about 0.05 eV. A rough first look in r²SCAN tried the charges +3 and +1, and set aside +1, for which it had no lowest form that held its carriers. This one was taken as the only one left. It needn't be the stable one at a given Fermi level.", "in_every_method": "The structures are r²SCAN's, in fixed supercells on the host's r²SCAN lattice, and the other methods' values are at those. A method shares the doubts of those that it builds on. There is no zero-point, thermal or spin–orbit term, and the two functionals have no added dispersion term. The values are for supercells with no spin polarisation, and a state with opposite moments on two parts of the defect can be lower. A charged cell has a uniform background, and no correction, which would nearly cancel in a barrier.", "check_against_measurements": "The only measured barriers of interstitials in oxides were of H, Li and He in TiO₂, SnO₂ and In₂O₃. The methods agreed far better with each other than with those. The search can miss a lower form or path, which no later method would mend, and a measured barrier can include trapping or be along a harder direction.", "methods": [{"method": "r²SCAN", "program": "dft", "how": "Plane-wave PAW DFT, on the host's r²SCAN lattice, with the supercell fixed and all atoms free. Forms were relaxed from many starts and joined by climbing-image elastic bands, in r²SCAN at 420 eV, in 80 sites with one mean-value k-point. The search then went on from its low forms and hops in 270 sites with one mean-value k-point. In all it took 191 relaxations and 172 bands in r²SCAN. r²SCAN's barrier is from single points on the deciding structures, at 520 eV with 2×2×2 k-points. Those runs were made earlier, and aren't among the times below.", "known_error": "It missed 5 measured barriers in oxides by 0.42 eV on average (at worst 1.16 too low).", "barrier_eV": 0.33}, {"method": "HSE06", "program": "dft", "how": "r²SCAN's value, plus the change from r²SCAN to HSE06 in self-consistent single points, in 80 sites at 520 eV with one mean-value k-point.", "known_error": "It missed 5 measured barriers in oxides by 0.44 eV on average (at worst 1.17 too low).", "barrier_eV": 0.4}, {"method": "RPA+ on r²SCAN's orbitals", "program": "dft", "how": "r²SCAN's value, plus the change from r²SCAN to exact exchange with random-phase correlation and a local short-range correction, evaluated once on r²SCAN's orbitals. That is for the whole cell of 80 sites at 500 eV, without the cores' correlation, at the one k-point (½, ½, 0).", "known_error": "It missed 5 measured barriers in oxides by 0.47 eV on average (at worst 1.16 too low). Another k-point moved its change by up to 0.24 eV in a test with a small gap, and by 0.03 or less in four others.", "barrier_eV": 0.36, "each_run_with_its_scf": ["17.5 minutes on 32 vCPUs, with 21 GiB", "15.8 minutes on 32 vCPUs, with 21 GiB"]}, {"method": "RPA+ on HSE06's orbitals", "program": "dft", "how": "HSE06's value, plus the change from HSE06 to exact exchange with random-phase correlation and a local short-range correction, evaluated once on HSE06's orbitals. That is for the whole cell of 80 sites at 500 eV, without the cores' correlation, at the one k-point (½, ½, 0).", "known_error": "It missed 5 measured barriers in oxides by 0.47 eV on average (at worst 1.16 too low). Other k-points moved its change by up to 0.05 eV in five hops in Si and Ge.", "barrier_eV": 0.41, "each_run_with_its_scf": ["20.4 minutes on 32 vCPUs, with 29 GiB", "19.3 minutes on 32 vCPUs, with 29 GiB"]}, {"method": "CCSD(T) embedded in RPA+", "program": "dft", "how": "The value in RPA+ on HSE06's orbitals, plus the change when coupled cluster with singles, doubles and perturbative triples replaces it for a region around the defect, in the same cell and at the same k-point. It keeps about 8 to 11 virtual natural orbitals for each occupied one, with an MP2 correction for more. The rest of the crystal stays in RPA+.", "known_error": "It missed 5 measured barriers in oxides by 0.46 eV on average (at worst 1.13 too low). A larger region or more virtual orbitals moved it by up to 0.03 eV in five simple closed-shell hops.", "why_null": "It wasn't run, since a region of whole shells, with all the nearest neighbours of the atoms that change, would have over about 48 occupied orbitals, the limit that was set for these machines' memory.", "barrier_eV": null}], "structures": {"about": "r²SCAN's places in the smaller cell, in Å, of the atoms near the change, at the minimum and then at the saddle, where like atoms are paired by nearness. The saddle needn't lie beside the minimum, so the arrows needn't show a single hop, and an atom's periodic image may be nearer to the guest than the place that is shown.", "unit_cell_ang": [[5.518, 0.0, 0.0], [0.0, 5.518, 0.0], [0.0, 0.0, 7.827]], "supercell_ang": [[-11.036, 0.0, 0.0], [0.0, 11.036, 0.0], [5.518, -5.518, -7.827]], "atoms": ["Ga 0.00 0.00 0.00 → -1.43 -0.87 1.65", "O -1.30 1.31 0.08 → -1.20 0.79 0.54", "Sr 0.02 0.02 -2.57 → 0.04 -0.01 -1.84", "Sr 0.06 0.02 2.60 → 0.67 0.41 2.15", "O -1.31 -1.32 0.02 → -1.67 -1.71 0.06", "O 1.31 1.31 -0.09 → 1.56 1.50 0.05", "O 1.31 -1.31 -0.11 → 1.35 -1.24 -0.01", "O -2.82 -0.03 1.96 → -3.11 -0.14 1.98", "O -1.38 -1.39 3.96 → -1.26 -1.16 3.50", "Ti -2.88 0.01 0.09 → -2.95 0.09 -0.16", "Ti 0.03 2.90 0.09 → 0.12 2.85 0.08", "O 0.09 -2.71 1.96 → 0.05 -2.54 1.90", "O 2.64 -0.02 1.96 → 2.96 0.04 1.98", "O 1.40 1.39 4.05 → 1.52 1.47 4.05", "O 1.41 1.39 -3.98 → 1.32 1.29 -3.88", "O -1.39 1.40 3.94 → -1.35 1.47 3.81", "O 1.42 -1.40 -3.94 → 1.49 -1.45 -3.82", "O 1.40 -1.39 4.07 → 1.51 -1.31 3.94", "O -1.36 -1.38 -4.03 → -1.29 -1.29 -3.94", "O -1.37 1.38 -4.06 → -1.42 1.48 -4.05", "O 0.10 2.75 1.97 → 0.20 2.87 2.00", "O -0.06 2.72 -1.99 → -0.12 2.57 -1.87", "O -2.64 0.03 -1.99 → -2.56 0.17 -1.95", "O -0.06 -2.77 -1.99 → -0.03 -2.72 -1.91", "Sr -2.72 -2.73 2.05 → -2.97 -3.08 2.07", "O -4.09 1.40 -0.05 → -3.96 1.59 -0.11", "O -1.38 4.11 0.03 → -1.49 3.89 0.07", "O 2.84 0.02 -1.99 → 2.85 0.05 -1.95", "Sr -2.71 2.76 2.04 → -2.71 2.70 2.01", "Sr -2.71 2.76 -1.92 → -2.76 2.85 -2.00", "Ti 0.03 -2.88 0.10 → 0.03 -2.86 0.02", "Ti -2.76 0.02 4.03 → -2.84 0.01 4.03", "Ti 2.90 0.01 0.09 → 2.82 -0.03 0.02", "Ti 2.84 0.02 4.03 → 2.91 0.02 4.05", "Ti -2.76 0.03 -3.87 → -2.74 0.02 -3.93", "Ti 0.04 -2.78 -3.87 → 0.02 -2.72 -3.84", "Ti 0.03 2.82 -3.86 → -0.01 2.71 -3.80", "Ti 0.04 2.82 4.03 → -0.01 2.78 4.01", "Ti 2.84 0.02 -3.87 → 2.76 -0.04 -3.84", "Ti 0.03 -2.77 4.04 → 0.03 -2.73 3.93", "Sr 2.78 2.77 2.04 → 2.88 2.83 2.05"]}, "run_times": ["r²SCAN single point, in the DFT code, 2 runs (81 atoms): 11 s each on 16 vCPUs (AMD EPYC).", "HSE06 single point, in the DFT code, 2 runs (81 atoms): 42 to 45 s each on 16 vCPUs (AMD EPYC).", "RPA+ single point on r²SCAN's orbitals, in the DFT code, 2 runs (81 atoms): 948 to 1,051 s each on 32 vCPUs (AMD EPYC).", "RPA+ single point on HSE06's orbitals, in the DFT code, 2 runs (81 atoms): 1,161 to 1,229 s each on 32 vCPUs (AMD EPYC)."]}